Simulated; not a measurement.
{"formula": "Hf3O", "space_group": "R-3c", "property": "optical response and colour of a metal", "method": {"name": "r²SCAN", "program": "dft", "known_error": "In our tests on 21 metals, its reflectance near 633 nm missed the measured one by 4 percentage points in the median, but by 19 to 28 in copper, TiN and AuAl₂, and in an earlier test by 38 in VN."}, "notes": ["The spectrum is that of independent particles, without local fields or spin–orbit coupling. The free electrons' damping isn't calculated, but taken as 0.1 eV. The transitions between bands are smeared by 0.1 eV, and their lifetimes, which would smooth peaks and dips, are left out.", "A reflectance is a flat surface's at normal incidence, and the colour is that of its mirror reflection in daylight. They and ε are means over polarisations. The film is free-standing and has that mean ε, and the sunlight is AM1.5G. The sphere is far smaller than the wavelength, and a value for a range is a mean over photon energy. The dip is the lowest clear local minimum from 390 to 750 nm, and its place is only rough.", "The lowest plasmon is taken as the first energy at which ε₁ rises through zero with an ε₂ under 2, or under 5 if that zero is sharp. The strongest peak of energy loss can lie far higher. Over 8 eV ε₁ often grazes zero, so the plasmon can be many eV wide, and another zero could have counted. Its energy hasn't been tested against measurement."], "values": {"unscreened_plasma_energy_of_free_electrons_eV": 2.22, "least_unscreened_plasma_energy_over_polarisations_eV": 1.85, "polarisation_of_plasmon_and_onset": "along c", "lowest_plasmon_eV": 10.38, "interband_onset_eV": null, "reflectance_percent": {"450 nm": 49, "550 nm": 45, "633 nm": 50, "650 nm": 51}, "permittivity_at_633_nm": {"ε1": 2.4, "ε2": 18}, "dip_in_reflectance": {"wavelength_nm": 540, "reflectance_percent": 45}, "interband_ε2": {"0.5 eV": 36, "0.75 eV": 31, "1 eV": 33, "1.25 eV": 28, "1.5 eV": 26, "2 eV": 17, "3 eV": 16, "5 eV": 6.8}, "colour_CIELAB": {"L*": 74, "a*": 4, "b*": -2, "C*": 4}, "sunlight_absorbed_by_an_opaque_piece_percent": 47, "daylight_through_a_10_nm_film_percent": 28, "width_of_hyperbolic_range_eV": 0.0, "absorption_of_a_small_sphere_in_water_um2_per_um3": {"400 to 700 nm": 14, "700 to 1350 nm": 4.4}, "mean_interband_ε2_from_800_to_2500_nm": 30}, "structure": {"cell": {"a": 5.573, "c": 15.294}, "sites": [["Hf", "18e", 0.3381, 0, 0.25], ["O", "6b", 0, 0, 0]], "relaxed_in": "r²SCAN", "starting_structure": "a calculated one from the Alexandria database"}, "ground_state": {"method": "r²SCAN", "program": "dft", "energy_above_hull_meV_per_atom": 6, "magnetic_order": "none"}, "notes_on_the_results": {"notes": ["The DFT code found the electrons' ground state again for the spectrum, with its own PAW datasets, at the structure that an earlier build had relaxed. The spectrum's ε₁ includes, at each photon energy, the part from the empty bands above those that are summed, and from the atoms' cores where their datasets allow that.", "The free electrons' plasma energy is 2.22 eV (1.9 across c and 2.8 along c). The plasmon is given for light polarised along c, where the crystal conducts best. That polarisation's ε₁ first rises through zero at 0.40 eV, but with an ε₂ of 63 that is too damped to count as a plasmon. The lowest zero that is sharp, or has little loss, is the plasmon at 10.38 eV.", "For light polarised along c, the ε₂ of the transitions between bands is already over 1 at 0.3 eV, the lowest energy that is looked at, so no onset is given. A clear window, in which it stays under 1 just above the plasmon, is looked for only where the plasmon lies under 5 eV.", "At 633 nm, by axis, ε is 5.3 + 17i across c and −3.2 + 19i along c. Depending on the polarisation, it reflects 47% across c and 56% along c, a contrast of 9 points.", "The absorption of a small sphere of it in water has no strong, clear peak between 0.5 and 5 eV, but rises to 62 μm² per μm³ by 5 eV. The sphere's plasmon needs ε₁ near −3.5 and a small ε₂.", "From 1.11 eV to 2.27 eV, ε₁ is negative for one polarisation and positive for another, and that is the widest of several such stretches. But to count as hyperbolic it has to be larger in size than ε₂ in both, and no such range is 0.05 eV wide. Within that stretch it comes nearest at 1.28 eV, where ε is 14 + 24i across c and −7.1 + 33i along c."]}, "run_times": {"this_property": ["r²SCAN single point with independent-particle optics (8 atoms, 448 k-points, 72 empty bands, k·p interpolation between the k-points): 74 s on 16 vCPUs (Intel Xeon)."]}}